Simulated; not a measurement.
{"formula": "BaSb2Se4", "space_group": "P2_1/c", "property": "point defect", "of": {"defect": "Eu on Sb's site", "site": ["Sb", "4e", 0.3956, 0.0347, 0.5936]}, "method": {"name": "HSE06 supercell at one k-point, with the atoms held where r²SCAN+rVV10 left them after a search in PBEsol, and corrected for its size", "program": "VASP 6.6.1, with our DFT code for the band gap and the permittivities, and pydefect 0.10.1 for the correction", "known_error": "Levels of a 4f shell weren't checked against measurement, but in r²SCAN Eu's lay 1.1 and 2.9 eV nearer the valence band, in two crystals, than an empirical model of spectra puts them."}, "notes": ["Charges from +2 to −2 were calculated, in a supercell of 112 atoms whose images lie 12.5 Å apart. There, at one mean-value k-point, away from Γ, VASP relaxed 19 defect structures with PBEsol, and then, with r²SCAN+rVV10, the best at each charge that the defect held. A relaxation stops, often at its first step in the second functional, once it is predicted to gain under 4 meV more in the first or 8 meV in the second, and that gain is counted. One that runs out of steps may have up to 50 meV left. The size correction (after Kumagai and Oba) uses a static permittivity of 17 to 50 by axis. Of three sites it is on the one that is lowest at a charge of 0, by 0.38 and 0.56 eV in PBEsol. Its other charges were started only there, and on another site its levels may differ. Of the four sites that Sb has, only three were calculated.", "Each charge's spin was set by Hund's rule. An electron that might trap itself beside it wasn't sought.", "The remaining notes are on the crystal's structure and ground state.", "The gap in r²SCAN+rVV10 is typically 20 to 30% too narrow, by our tests."], "caution": "Some of these results are doubtful; see the notes after them.", "values": {"stable_charges": null, "transition_levels": null}, "structure": {"cell": {"a": 8.572, "b": 20.863, "c": 12.495, "beta": 132.21}, "sites": [["Ba", "4e", 0.1572, 0.1913, 0.1053], ["Ba", "4e", 0.3378, 0.7039, 0.8951], ["Sb", "4e", 0.0106, 0.5058, 0.3551], ["Sb", "4e", 0.1611, 0.6224, 0.1422], ["Sb", "4e", 0.3773, 0.1108, 0.882], ["Sb", "4e", 0.3956, 0.0347, 0.5936], ["Se", "4e", 0.0168, 0.0362, 0.6654], ["Se", "4e", 0.1906, 0.6454, 0.3595], ["Se", "4e", 0.2017, 0.2172, 0.8564], ["Se", "4e", 0.2321, 0.1553, 0.5717], ["Se", "4e", 0.2343, 0.5879, 0.6787], ["Se", "4e", 0.3174, 0.7301, 0.1461], ["Se", "4e", 0.3643, 0.0584, 0.0695], ["Se", "4e", 0.3978, 0.0758, 0.3967]], "relaxed_in": "r²SCAN+rVV10", "starting_structure": "a measured one from the Crystallography Open Database"}, "ground_state": {"method": "r²SCAN+rVV10", "program": "our DFT code", "energy_above_hull_meV_per_atom": 0, "magnetic_order": "none"}, "notes_on_the_results": {"notes": ["VASP then ran HSE06 on three of the defect's structures and on the perfect cell, with the atoms held. Those are the states that were stable in r²SCAN or might become so, with any other spin that lay lowest in PBEsol but that neither of the two could hold, and the hybrid hasn't tested any other charge. The valence-band top is the perfect cell's highest level, moved by r²SCAN's step from its k-point to the true top, and the gap of 1.6 eV is HSE06's by our DFT code. These values leave out spin–orbit coupling, which narrows the ground state's gap by 0.07 eV.", "Its levels in HSE06 aren't settled, since not every run finished soundly.", "Counting from the valence-band top, the study from r²SCAN+rVV10's energies, in the same gap, has (0/−1) at 0.56 eV. Not all of that study's levels are settled.", "These further numbers aren't settled. HSE06 has only a state at a charge of −1, and so no level."]}, "run_times": {"this_property": ["Our DFT code, r²SCAN single point, 2 runs (56 atoms): 21 s (8 k-points) and 43 s (24 k-points) on 16 vCPUs (AMD EPYC).", "Our DFT code, r²SCAN single point with band energies, 6 runs (56 atoms, 8 k-points): from 32 s (bands at 11 k-points) to 1.9 min (bands at 53 k-points) on 16 vCPUs (AMD EPYC), summing to 7.0 min.", "Our DFT code, r²SCAN single point with band energies (56 atoms, 16 k-points, bands at 4 k-points): 3.2 min on 4 vCPUs (Intel Xeon).", "Our DFT code, HSE06 single point with band energies (56 atoms, 4 k-points, bands at 3 k-points): 95 min on 32 vCPUs (Intel Xeon).", "Our DFT code, r²SCAN DFPT Γ-point phonons, permittivity and Born charges with their ground state (56 atoms, 12 k-points, further k-points of its own for the field's response): 17 min on 16 vCPUs (AMD EPYC).", "Our DFT code, r²SCAN DFPT Γ-point phonons with their ground state (56 atoms, 36 k-points): 32 s on one H100 GPU.", "pydefect, finite-size charge corrections, 19 runs: 2 to 4 s each on 4 vCPUs, summing to 54 s.", "Its runs, timed or not, include those on the perfect crystal, and the semilocal search for the defect's structures."]}}